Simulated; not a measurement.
{"formula": "InGa7O12", "space_group": "P-1", "property": "a calculation that gave no result", "of": {"calculation": "a core-hole calculation", "settings": {"element": "O"}}, "method": {"name": "a core-hole calculation in r²SCAN, for the crystal as relaxed in r²SCAN", "program": "VASP 6.6.1"}, "notes": ["The remaining notes are on the crystal's structure and ground state.", "The gap in r²SCAN is typically 20 to 30% too narrow, by our tests."], "structure": {"cell": {"a": 7.648, "b": 7.747, "c": 8.508, "alpha": 72.23, "beta": 75.52, "gamma": 67.08}, "sites": [["In", "2i", 0.0227, 0.2895, 0.2882], ["Ga", "2i", 0.0923, 0.0959, 0.7071], ["Ga", "2i", 0.1645, 0.6662, 0.0469], ["Ga", "2i", 0.2274, 0.4593, 0.4589], ["Ga", "2i", 0.2801, 0.0402, 0.0355], ["Ga", "2i", 0.3498, 0.8414, 0.4509], ["Ga", "2i", 0.4175, 0.4071, 0.7948], ["Ga", "2i", 0.4774, 0.2107, 0.2099], ["O", "2i", 0.0352, 0.3173, 0.536], ["O", "2i", 0.0561, 0.2724, 0.0384], ["O", "2i", 0.1259, 0.8711, 0.1334], ["O", "2i", 0.1369, 0.8988, 0.6093], ["O", "2i", 0.2163, 0.4606, 0.6877], ["O", "2i", 0.2259, 0.4456, 0.2201], ["O", "2i", 0.3023, 0.0197, 0.8104], ["O", "2i", 0.3021, 0.0537, 0.2687], ["O", "2i", 0.3708, 0.6182, 0.8786], ["O", "2i", 0.3724, 0.6361, 0.3702], ["O", "2i", 0.4452, 0.2248, 0.4411], ["O", "2i", 0.4649, 0.1912, 0.973]], "relaxed_in": "r²SCAN", "starting_structure": "an ordered model of a disordered alloy, made by putting other elements into a structure from the Materials Project or the Crystallography Open Database and relaxing it with the learned potential PET-OMat"}, "ground_state": {"method": "r²SCAN", "program": "our DFT code", "energy_above_hull_meV_per_atom": 7, "magnetic_order": "none"}, "notes_on_the_results": {"notes": ["The electrons did not reach self-consistency."]}, "run_times": {"this_calculation": ["VASP, r²SCAN ground state with its core levels, with its SCF unconverged (40 atoms, 100 k-points): 6.0 h on 16 vCPUs (AMD EPYC)."]}}